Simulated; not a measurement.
{"formula": "Hf3ZrO8", "space_group": "I-42m", "property": "point defect", "of": {"defect": "O vacancy", "site": ["O", "8i", 0.2498, 0.2498, 0.3478]}, "method": {"name": "DD-RSH-CAM supercell at one k-point, with the atoms relaxed from where r²SCAN left them after a search in PBEsol, and corrected for its size, with r²SCAN's changes of energy in a larger supercell of 144 atoms", "program": "VASP 6.6.1, with our DFT code for the band gap and the permittivities, and pydefect 0.10.1 for the correction", "known_error": "Seven anion vacancies' levels were 0.2 eV from measured ones on average; those tests had no larger supercell and no relaxation in the hybrid."}, "notes": ["An element's sites are numbered in the order in which the structure lists them.", "The remaining notes are on the crystal's structure and ground state.", "The gap in r²SCAN is typically 20 to 30% too narrow, by our tests."], "caution": "Some of these results are doubtful; see the notes after them.", "structure": {"cell": {"a": 5.067, "c": 10.419}, "sites": [["Hf", "2a", 0, 0, 0], ["Hf", "4d", 0, 0.5, 0.25], ["Zr", "2b", 0, 0, 0.5], ["O", "8i", 0.2487, 0.2487, 0.0985], ["O", "8i", 0.2498, 0.2498, 0.3478]], "relaxed_in": "r²SCAN", "starting_structure": "an ordered model of a disordered alloy, made by putting other elements into a structure from the Materials Project or the Crystallography Open Database and relaxing it with the learned potential PET-OMat"}, "values": {"host_band_gap_eV": 7.21, "stable_charges": [2, 0], "further_charges_may_be_stable": true, "transition_levels": [{"charges": "+2/0", "above_valence_band_eV": 5.25, "below_conduction_band_eV": 1.97}]}, "ground_state": {"method": "r²SCAN", "program": "our DFT code", "energy_above_hull_meV_per_atom": 43, "magnetic_order": "none"}, "notes_on_the_results": {"notes": ["Charges from +2 to −4 were calculated, in a supercell of 60 atoms whose images lie 9.6 Å apart. There, at one mean-value k-point, away from Γ, VASP relaxed 33 defect structures with PBEsol, and then, with r²SCAN, the best at each charge that the defect held. A relaxation stops, often at its first step in the second functional, once it is predicted to gain under 4 meV more in the first or 8 meV in the second, and that gain is counted. One that runs out of steps may have up to 50 meV left. The size correction (after Kumagai and Oba) uses a static permittivity of 17 to 129 by axis. Each of two sites of O had its own search through the charges. The numbers here are for the site O2, on which the defect costs least in r²SCAN, to within 0.1 eV, in mid-gap.", "VASP then relaxed the perfect cell and seven of the defect's structures in DD-RSH-CAM, on the same lattice. The perfect cell's atoms moved by up to 0.02 Å, which gained 0.05 eV, and the defect's structures were given the same moves beforehand. The valence-band top is the perfect cell's highest level, moved by r²SCAN's step from its k-point to the true top. The gap of 7.21 eV is DD-RSH-CAM's by our DFT code on r²SCAN's structure, plus the 0.05 eV by which relaxing widened it at the cell's k-point. These values leave out spin–orbit coupling, which hardly changes the ground state's gap. DD-RSH-CAM's share of exact exchange falls from 100% at short range to 21% at long range, which is the inverse of the crystal's electronic permittivity, and is half way between at 0.3 Å. Where a band edge is made of d levels whose shell isn't full, DD-RSH-CAM's gap can be far too wide: by 1 to 3 eV in the monoxides from MnO to NiO (Liu et al., 2020, J. Phys.: Condens. Matter 32, 015502). In our tests it is 0.7 eV too wide in TiO₂, whose shell is empty, and in LiCoO₂, whose cobalt has no moment, it is 6.5 eV where HSE06 gives 4.2.", "The study in r²SCAN has these doubts. A charge more negative than −2 would be unusual for this defect, and isn't counted. Whether a charge more negative than 0 is stable isn't known, since that turns on an energy that this method can't give. The hybrid started only from its structures, so a level beside a charge of −4 isn't settled here either.", "With r²SCAN, VASP also relaxed the states that are stable or nearly so in a larger supercell, of 144 atoms whose images lie 11.9 Å apart, and corrected them likewise. That changed their energies by −0.03 eV at +2, −0.05 eV at +1, −0.05 eV at 0, −0.10 eV at −1, −0.39 eV at −2, −0.21 eV at −3 and −0.47 eV at −4. DD-RSH-CAM wasn't run in that cell, and its energies at those charges are given the same changes. A still larger cell might move a level by up to as much again, either way.", "As the Fermi level rises through the gap, the defect's charge seems to go from +2 to 0, then −4. (+2/0) lies 5.25 eV above the valence-band top and 1.97 eV below the conduction-band bottom. It takes more than one electron at once, but there the charge +1 lies 0.08 eV higher, so near that a negative U isn't shown. (0/−4) isn't settled, and came out 5.76 eV above the valence-band top and 1.45 eV below the conduction-band bottom. It takes more than one electron at once (negative U), and there the charge −1 lies 0.19 eV higher, −2 lies 0.15 eV higher and −3 lies 0.22 eV higher.", "Counting from the valence-band top, the study from r²SCAN's energies, in HSE06's gap of 6.2 eV, has (+2/0) at 4.56 eV; (0/−4) at 5.07 eV. That puts (+2/0) 1.59 eV and (0/−4) 1.09 eV below HSE06's conduction-band bottom. Not all of that study's levels are settled.", "At a charge of +2, its 3 nearest Hf (at first 2.05 to 2.42 Å away) move about 0.2 Å outwards, and its nearest Zr (at first 2.40 Å away) moves about 0.15 Å outwards. At a charge of 0, its 3 nearest Hf (at first 2.05 to 2.42 Å away) move about 0.05 Å inwards, and its nearest Zr (at first 2.40 Å away) moves by under 0.05 Å on average. At a charge of −4, its 3 nearest Hf (at first 2.05 to 2.42 Å away) move about 0.3 Å inwards, and its nearest Zr (at first 2.40 Å away) moves about 0.2 Å inwards.", "The defect's own relaxation in DD-RSH-CAM gained 0.03 eV at +2, 0.01 eV at +1, 0.01 eV at 0, 0.03 eV at −1, 0.03 eV at −2, 0.06 eV at −3 and 0.06 eV at −4.", "The following capture's numbers are only for information, and aren't settled, since one of its two states isn't counted as stable. At a charge of 0 the defect can capture a hole from the valence-band top, which frees 5.16 eV. The atoms then move, by 4.6 amu^½ Å in mass-weighted distance, and give 1.32 eV to phonons, so the emission peaks at 3.85 eV. Of that relaxation, 0.44 eV is the correction for the cell's size, mostly for the ions' polarisation beyond it. The motion and its forces are only those within the cell. By the forces that set off that motion, the phonons' mean energy is 47 meV, and so the Huang–Rhys factor is 28. That makes the band 0.59 eV wide at half its height in the cold, and 0.69 eV at 300 K. The two states' parabolas cross 2.8 eV up, which is the classical barrier to capture without light. Any error in DD-RSH-CAM's gap passes into these energies. This capture is at the level (+1/0), 5.16 eV above the valence-band top and 2.05 eV below the conduction-band bottom. That isn't among the levels above, since the state at a charge of +1 misses being stable by 0.08 eV where it comes nearest. In that state, with one unpaired electron and 57% of the atoms' spin on two Hf, its 3 nearest Hf (at first 2.05 to 2.42 Å away) move about 0.1 Å outwards, and its nearest Zr (at first 2.40 Å away) moves about 0.05 Å outwards.", "At a charge of −4 the defect has more electrons than its kind usually holds. The extra electrons may be trapped on the host's atoms beside it, and no run shows whether they would be lower if trapped far away.", "The levels on the other site are only for information, and are from r²SCAN's energies in the first supercell, counted from HSE06's valence-band top. On O1 it costs 0.10 eV more in mid-gap, and has (+2/0) at 4.45 eV; (0/−3) at 5.11 eV; (−3/−4) at 5.17 eV."]}, "run_times": {"this_property": ["Our DFT code, r²SCAN DFPT permittivity and Born charges with their ground state (12 atoms, 75 k-points, further k-points of its own for the field's response): 15 s on 4 vCPUs (AMD EPYC).", "Our DFT code, RPA@r²SCAN dielectric matrix at one q-point with its ground state (12 atoms, 9 k-points, 1,200 empty bands, 150 eV screening cutoff): 35 s on 16 vCPUs (AMD EPYC).", "Our DFT code, DD-RSH-CAM single point (12 atoms, 75 k-points): 39 s on 16 vCPUs (AMD EPYC).", "Our DFT code, DD-RSH-CAM's screened stand-in single point with band energies (12 atoms, 75 k-points, bands at 6 k-points): 96 s on 16 vCPUs (AMD EPYC).", "Our DFT code, HSE06 single point with band energies (12 atoms, 75 k-points, bands at 6 k-points): 74 s on 16 vCPUs (AMD EPYC).", "Our DFT code, r²SCAN single point with band energies (12 atoms, 147 k-points, bands at 4 k-points): 9 s on 4 vCPUs (AMD EPYC).", "Our DFT code, r²SCAN DFPT Γ-point phonons, permittivity and Born charges with their ground state (12 atoms, 75 k-points, further k-points of its own for the field's response): 20 s on 16 vCPUs (AMD EPYC).", "pydefect, finite-size charge corrections, 55 runs: 2 to 3 s each on 4 vCPUs, summing to 2.2 min.", "Its runs, timed or not, include those on the perfect crystal, and the semilocal search for the defect's structures."]}}